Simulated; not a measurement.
{"material": "amorphous Ga₇₅Zn₂₅ oxide", "family": "amorphous oxide semiconductors", "design": {"base": "Ga", "second": "Zn", "second_percent": 25, "third": null, "third_percent": 0, "fourth": null, "fourth_percent": 0}, "nominal_atomic_percent": {"Ga": 31.58, "O": 57.89, "Zn": 10.53}, "method": "One cell of this glass, which learned potentials quenched from the melt and DFT then relaxed. One cell's values scatter about the glass's. Springs kept the hot anions from pairing. So fast a quench leaves more disorder than a real glass has, and the composition may really crystallise or unmix. VASP then calculated the cells in r²SCAN+rVV10 at one k-point, without spin. A cell counts as relaxed if no force is over 0.15 eV/Å. A learned potential proposes how the ions follow a strain or a field, and directions in which it slides are pinned. That can leave one cell's modulus a fifth too high. The moduli are Voigt's averages, an upper bound. Neighbours are counted within 1.32 times the cation's usual distance to its three nearest anions, and their means are over the cations. The mean bond length averages each kind of bond's median. The formation energy is from the elements' crystals and molecules, whose runs had their own cutoff and k-meshes, with no correction. The electrons' responses are plain r²SCAN's. The spectrum is of independent electrons on a finer mesh, with the empty bands raised by HSE06's shift. Tauc's line is fitted where α is 30,000 to 200,000 per cm, and no gap is given where it ends well below the cells' lowest transitions. The index is at 633 nm, from ε∞ in a finite field, with that spectrum's dispersion.", "check_against_measurements": {"summary": "Against measurements on dense films and bulk glasses of oxides and oxynitrides, this method's mean error, and its root-mean-square error in a change, were: density 1% low and 5% (45 cases); Young's modulus 18% low and 21% (29 cases); index 1% high and 3% (34 cases); dielectric constant κ 3% low and 37% (76 cases); Tauc gap 13% low and 23% (31 cases, and 1 with no value). Over amorphous materials of all sorts, they were 1% high and 2% for 50 bond lengths, and 1% high and 13% for 53 coordination numbers. No formation energy or thermal conductivity was compared.", "properties": {"density": {"bar": "met", "least_change_taken_as_resolved": "12%"}, "Young's modulus": {"bar": "missed, with an error in a change of 21% (23% among films), against a bar of 11% and 64% for predicting no change", "least_change_taken_as_resolved": "26%"}, "refractive index": {"bar": "missed, with an error in a change of 4.1% among films, against a bar of 3.5% and 19% for predicting no change", "least_change_taken_as_resolved": "7%"}, "dielectric constant κ": {"bar": "missed, with an error in a change of 37% (45% among films), against a bar of 15% and 90% for predicting no change", "least_change_taken_as_resolved": "57%"}, "mean bond length": {"bar": "missed, with an error in a change of 2.7% among films, against a bar of 2% and 22% for predicting no change", "least_change_taken_as_resolved": "4%"}, "mean coordination number": {"bar": "missed, with an error in a change of 13% (15% among films), against a bar of 10% and 69% for predicting no change", "least_change_taken_as_resolved": "17%"}}}, "atoms_in_the_cell": {"Ga": 32, "O": 59, "Zn": 11}, "density_g_per_cm3": 4.963, "youngs_modulus_gpa": 105.603, "mean_coordination": 4.326, "mean_bond_length_angstrom": 1.906, "formation_energy_ev_per_atom": -1.907, "bulk_modulus_gpa": 100.705, "shear_modulus_gpa": 39.843, "failures": [], "structure_from_the_learned_potential": {"cubic_cell_side_angstrom": 10.949, "positions_angstrom": {"Ga": [[3.055, 5.405, 5.388], [4.495, 9.516, 3.372], [7.7, 10.243, 7.476], [10.58, 9.325, 2.307], [4.117, 5.435, 8.417], [4.519, 0.474, 7.025], [3.272, 7.213, 10.618], [0.55, 0.6, 6.933], [2.837, 2.966, 8.151], [7.189, 5.385, 2.433], [5.13, 9.177, 8.936], [0.042, 4.119, 9.586], [10.532, 9.222, 5.601], [4.334, 1.165, 10.163], [6.467, 2.459, 1.516], [6.252, 5.933, 5.732], [10.761, 3.695, 6.543], [5.223, 3.706, 4.041], [9.08, 6.149, 5.111], [2.589, 4.313, 0.267], [0.955, 1.708, 2.075], [2.506, 10.024, 0.958], [1.0, 1.125, 10.046], [7.793, 3.13, 5.976], [8.889, 2.093, 8.556], [7.318, 6.959, 8.247], [7.299, 10.892, 10.505], [2.529, 2.362, 5.085], [8.507, 7.677, 0.235], [6.152, 0.837, 4.756], [3.972, 6.25, 2.784], [0.838, 6.922, 4.421]], "O": [[4.644, 6.319, 4.971], [10.323, 2.418, 2.843], [10.901, 1.417, 0.534], [5.578, 2.104, 3.154], [4.682, 7.928, 2.461], [0.88, 5.14, 10.865], [7.482, 9.318, 0.548], [2.327, 2.866, 1.387], [6.268, 4.046, 5.479], [7.522, 2.857, 7.713], [10.415, 5.876, 3.679], [8.251, 0.353, 9.009], [6.341, 0.092, 6.565], [9.335, 9.746, 6.947], [4.938, 2.203, 0.562], [2.342, 6.079, 3.645], [8.407, 6.798, 9.641], [7.642, 1.08, 0.999], [5.357, 4.923, 2.637], [9.261, 4.24, 5.559], [7.519, 6.046, 4.099], [3.429, 5.859, 0.932], [3.972, 9.734, 7.642], [2.113, 1.676, 6.777], [10.125, 8.097, 1.014], [7.756, 3.744, 1.71], [10.203, 2.046, 7.18], [9.482, 3.141, 9.97], [0.149, 7.6, 9.102], [2.915, 6.755, 8.88], [4.419, 1.325, 5.403], [4.195, 1.69, 8.414], [4.888, 8.038, 10.331], [0.49, 8.707, 3.868], [0.25, 0.144, 8.749], [3.937, 10.598, 1.938], [7.317, 6.785, 1.309], [6.821, 8.808, 8.3], [3.617, 4.089, 9.64], [10.357, 7.356, 5.766], [6.168, 10.274, 3.665], [7.798, 6.603, 6.51], [1.033, 3.638, 5.19], [5.695, 6.084, 7.798], [3.265, 9.533, 4.689], [1.063, 9.576, 6.762], [1.375, 2.768, 9.309], [3.256, 4.447, 7.067], [0.014, 0.193, 5.114], [2.657, 0.374, 10.55], [0.147, 4.848, 7.909], [2.065, 8.356, 0.426], [7.831, 1.685, 4.783], [1.059, 10.533, 2.026], [9.243, 10.303, 3.052], [2.182, 1.385, 3.54], [3.48, 3.79, 4.439], [1.994, 6.847, 6.086], [5.554, 10.749, 9.917]], "Zn": [[9.289, 2.521, 0.95], [0.495, 7.113, 10.89], [7.528, 10.318, 2.321], [10.754, 4.055, 3.687], [2.791, 8.694, 6.391], [10.784, 9.26, 8.439], [3.774, 1.663, 2.202], [1.086, 6.604, 7.806], [5.896, 8.043, 1.007], [9.524, 1.026, 4.09], [1.699, 10.47, 4.085]]}}, "structure_relaxed_by_dft": {"cubic_cell_side_angstrom": 10.922, "positions_angstrom": {"Ga": [[2.999, 5.355, 5.348], [4.496, 9.481, 3.374], [7.674, 10.23, 7.453], [10.562, 9.314, 2.3], [4.092, 5.428, 8.376], [4.484, 0.469, 7.008], [3.273, 7.17, 10.596], [0.546, 0.593, 6.919], [2.826, 2.956, 8.135], [7.193, 5.367, 2.414], [5.112, 9.144, 8.915], [0.039, 4.123, 9.579], [10.508, 9.206, 5.576], [4.318, 1.168, 10.146], [6.454, 2.462, 1.51], [6.217, 5.939, 5.7], [10.757, 3.701, 6.534], [5.235, 3.697, 4.024], [9.05, 6.145, 5.091], [2.594, 4.288, 0.276], [0.945, 1.691, 2.078], [2.517, 9.992, 0.953], [0.979, 1.115, 10.033], [7.783, 3.133, 5.976], [8.873, 2.093, 8.547], [7.297, 6.938, 8.218], [7.279, 10.863, 10.484], [2.561, 2.345, 5.078], [8.5, 7.661, 0.218], [6.134, 0.841, 4.742], [3.98, 6.217, 2.804], [0.83, 6.908, 4.396]], "O": [[4.604, 6.28, 4.896], [10.303, 2.423, 2.853], [10.839, 1.382, 0.545], [5.583, 2.077, 3.153], [4.674, 7.901, 2.451], [0.881, 5.131, 10.869], [7.472, 9.291, 0.548], [2.313, 2.826, 1.366], [6.247, 4.042, 5.486], [7.501, 2.881, 7.719], [10.364, 5.878, 3.641], [8.227, 0.356, 8.983], [6.306, 0.104, 6.549], [9.306, 9.733, 6.909], [4.916, 2.231, 0.56], [2.305, 6.047, 3.604], [8.395, 6.755, 9.605], [7.623, 1.074, 1.004], [5.368, 4.884, 2.596], [9.256, 4.237, 5.533], [7.482, 6.051, 4.081], [3.445, 5.822, 0.94], [3.943, 9.7, 7.628], [2.102, 1.674, 6.773], [10.11, 8.081, 1.017], [7.771, 3.724, 1.716], [10.174, 2.051, 7.151], [9.448, 3.149, 9.964], [0.132, 7.593, 9.1], [2.886, 6.75, 8.846], [4.379, 1.326, 5.383], [4.196, 1.691, 8.393], [4.893, 7.98, 10.295], [0.506, 8.696, 3.861], [0.201, 0.153, 8.732], [3.951, 10.573, 1.934], [7.315, 6.765, 1.292], [6.813, 8.789, 8.284], [3.606, 4.085, 9.608], [10.334, 7.335, 5.758], [6.17, 10.232, 3.674], [7.781, 6.6, 6.482], [1.08, 3.689, 5.193], [5.656, 6.104, 7.732], [3.269, 9.506, 4.698], [1.062, 9.548, 6.755], [1.363, 2.764, 9.302], [3.25, 4.422, 7.027], [0.028, 0.205, 5.098], [2.645, 0.358, 10.507], [0.153, 4.856, 7.902], [2.073, 8.313, 0.451], [7.818, 1.687, 4.785], [1.07, 10.514, 2.021], [9.223, 10.276, 3.068], [2.178, 1.378, 3.538], [3.481, 3.77, 4.377], [1.986, 6.826, 6.064], [5.527, 10.71, 9.911]], "Zn": [[9.268, 2.525, 0.963], [0.509, 7.089, 10.882], [7.514, 10.296, 2.321], [10.726, 4.056, 3.7], [2.79, 8.65, 6.39], [10.732, 9.24, 8.418], [3.766, 1.658, 2.213], [1.055, 6.616, 7.778], [5.89, 8.018, 1.002], [9.504, 1.036, 4.088], [1.71, 10.444, 4.083]]}}, "run_times": ["melt and quench on the learned potential PET-MAD-S 1.6 (with VASP's single points, to correct its pressure), 6 runs (100 to 102 atoms): 2,151 to 4,289 s each on 16 vCPUs (AMD EPYC, Intel Xeon).", "r²SCAN+rVV10 relaxation in VASP, 6 runs (100 to 102 atoms): 548 to 3,195 s each on 16 vCPUs (AMD EPYC, Intel Xeon).", "r²SCAN response to a field in VASP, 4 runs (100 to 102 atoms): 1,800 to 3,352 s each on 16 vCPUs (AMD EPYC, Intel Xeon).", "r²SCAN+rVV10 force constants in VASP, 4 runs (100 to 102 atoms): 1,301 to 2,912 s each on 16 vCPUs (AMD EPYC).", "r²SCAN+rVV10 elastic constants in VASP, 6 runs (100 to 102 atoms): 1,934 to 4,534 s each on 16 vCPUs (AMD EPYC).", "HSE06 levels in VASP, 4 runs (100 to 102 atoms): 362 to 382 s each on 16 vCPUs (AMD EPYC, Intel Xeon).", "r²SCAN optical spectrum in VASP, 4 runs (100 to 102 atoms): 2,249 to 2,847 s each on 16 vCPUs (AMD EPYC, Intel Xeon)."]}